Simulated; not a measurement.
{"formula": "KErSnI6", "space_group": "P312", "property": "orbital make-up of the electronic states", "method": {"name": "r²SCAN+rVV10, with Löwdin's projections of the states", "program": "our DFT code", "known_error": "In our tests on 61 crystals, our DFT code and VASP agreed within 0.05 eV on a centre and 1 point on a share nine times in ten, but another choice of orbitals often changes a share by 10 to 60% of itself, and typically moves a centre by 0.1 eV, or by 0.3 for an early metal's d and 0.7 for a metal's p."}, "notes": ["Our DFT code projects the states on free atoms' orbitals, made orthogonal by Löwdin's method, and our own script averages over energy, so counts and shares are approximate.", "A shell's centre is the mean energy of the middle 80% of its filled states, over all its element's atoms, and its marks are the means around their 10% and 90% points. Its count includes its share of the bonds, so a formally empty shell has one too.", "Energies are from the valence-band top, and states are counted down to −17 eV. A shell may have gaps between its marks, so its centre is a mean and needn't be a level. Weight in a distant band can pull a mark far out, and the centre too.", "The shares of the highest filled and the lowest empty state are means over any states that are degenerate with them. Those within 0.3 eV can differ, since a flatter band nearby can outweigh that state.", "The rest of the states lies in shells that aren't named, such as most elements' outer s, or in no orbital, as between the atoms. Most metals' empty p shells aren't projected on, so their neighbours' counts and shares take in part of that weight.", "The d shell of Er is wide enough to take in part of the neighbours' states, so its weight in the filled states can be too high.", "These states are calculated without spin–orbit coupling, which would split I 5p and Sn 5p.", "The remaining notes are on the crystal's structure and ground state.", "Er is calculated as trivalent, with its 4f electrons held in the core, so their moment and levels are left out. Its PAW file is pslibrary's, regenerated with an added f projector that was set by agreement with VASP.", "The gap in r²SCAN+rVV10 is usually too narrow, but the 4f levels that are left out, above all Pr's and Tb's, can really lie inside a wide gap, and make the real one narrower still.", "With spin–orbit coupling a gap in r²SCAN+rVV10 is usually too narrow, so it needn't be nearer the real one than the gap without.", "The ground state's values with spin–orbit coupling are our DFT code's without it, plus the changes that VASP finds in r²SCAN, since our DFT code can't add it with our PAW files that hold 4f electrons in the core."], "caution": "The crystal's structure or ground state is in some doubt; see the notes after the results.", "structure": {"cell": {"a": 7.91, "c": 7.309}, "sites": [["K", "1a", 0, 0, 0], ["Er", "1d", "1/3", "2/3", 0.5], ["Sn", "1f", "2/3", "1/3", 0.5], ["I", "6l", 0.0155, 0.3712, 0.2598]], "relaxed_in": "r²SCAN+rVV10", "starting_structure": "a calculated one from the Alexandria database"}, "values": {"filled_shells": {"K 3p": {"electrons_per_atom": 6.0, "centre_eV": -13.3, "lower_mark_eV": -13.3, "upper_mark_eV": -13.2}, "Er 5d": {"electrons_per_atom": 1.8, "centre_eV": null, "lower_mark_eV": null, "upper_mark_eV": -1.2}, "Sn 5s": {"electrons_per_atom": 2.0, "centre_eV": -5.06, "lower_mark_eV": -7.4, "upper_mark_eV": -0.1}, "Sn 5p": {"electrons_per_atom": 1.6, "centre_eV": null, "lower_mark_eV": null, "upper_mark_eV": -1.7}, "I 5p": {"electrons_per_atom": 5.4, "centre_eV": -1.79, "lower_mark_eV": -3.1, "upper_mark_eV": -0.8}}, "shares_within_0.3_eV_of_the_valence_band_top_percent": {"I 5p": 72, "Sn 5s": 23, "Er 5d": 4, "the rest": 1}, "shares_within_0.3_eV_of_the_conduction_band_bottom_percent": {"Er 5d": 52, "Sn 5p": 31, "I 5p": 9, "the rest": 8}, "shares_of_the_highest_filled_state_percent": {"I 5p": 72, "Sn 5s": 23, "Er 5d": 4, "the rest": 1}, "shares_of_the_lowest_empty_state_percent": {"Sn 5p": 53, "Er 5d": 26, "I 5p": 11, "the rest": 10}}, "ground_state": {"method": "r²SCAN+rVV10", "program": "our DFT code", "energy_above_hull_meV_per_atom": 19, "magnetic_order_without_4f_moments": "none"}, "notes_on_the_results": {"notes": ["Part of Er 5d lies far down, among the s bands, which pull its lower mark down to −10.9 eV, and can pull its centre too, which comes out at −2.95 eV, so neither is given as a value.", "Part of Sn 5p lies far down, among the s bands, which pull its lower mark down to −11.4 eV, and can pull its centre too, which comes out at −3.57 eV, so neither is given as a value.", "The highest energy at which K 3p holds most of the states is −13.28 eV, and the next band begins 0.75 eV above that.", "The remaining notes are on the crystal's structure and ground state.", "The ground state's band edges weren't searched for again with spin–orbit coupling, so its gap with that may be too wide."]}, "run_times": {"this_property": ["Our DFT code, r²SCAN+rVV10 single point with density of states (9 atoms, 4×4×4 k-mesh, 8×8×8 k-mesh for the density of states): 54 s on 16 vCPUs (Intel Xeon)."]}}